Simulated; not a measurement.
{"series": "Permittivity and gap: perovskite LaAlO₃, as a (110) film under biaxial strain", "what_changes": "the strain", "about": "These values are gathered from the members' own records, and the series may have further members that aren't given here. A pair of members is compared in the methods that have both. The methods disagree on it if two put it in opposite orders, each by more than any stated margin, and it's otherwise too close to tell if one is within that margin. Signs are counted likewise. A percentage is null where the mean size is within the margin. Agreement between methods doesn't show that they're right.", "quantities": [{"quantity": "1000 over the static permittivity normal to the film", "methods_and_checks": ["DFT in VASP at 0 K, in small ordered cells, from structures that the learned potential PET-MAD proposed. Each functional has its own relaxations. A ferroelectric cell's permittivity is that of one frozen domain. So a dopant or strain that makes it more polar can lower it here, and yet raise it at room temperature, by bringing the Curie point nearer. No such permittivity has a check against measurements. Of the checks against measurements that bear on such cells, r²SCAN+rVV10 passed 2 and missed 1, as the members' records say."], "members": [{"member": "−2%", "r²SCAN+rVV10": 40.9, "PBEsol": 41.4, "LDA": 43.1}, {"member": "0%", "note": "Its own record lists a doubt.", "r²SCAN+rVV10": 37.0, "PBEsol": 35.1, "LDA": 37.7}, {"member": "+2%", "r²SCAN+rVV10": 38.4, "PBEsol": 36.3, "LDA": 39.2}], "agreement": {"margin": 0.5, "all methods": {"on_each_member's_sign": {"agree": 3, "disagree": 0}, "on_each_pair's_order": {"agree": 3, "disagree": 0}}, "PBEsol against r²SCAN+rVV10": {"on_each_member's_sign": {"agree": 3, "disagree": 0}, "on_each_pair's_order": {"agree": 3, "disagree": 0}, "mean_difference": -1.17, "mean_absolute_difference_as_percent_of_the_mean_size": 3.9, "mean_absolute_difference_in_changes_between_members_as_percent_of_their_mean_size": 66.7}, "LDA against r²SCAN+rVV10": {"on_each_member's_sign": {"agree": 3, "disagree": 0}, "on_each_pair's_order": {"agree": 3, "disagree": 0}, "mean_difference": 1.23, "mean_absolute_difference_as_percent_of_the_mean_size": 3.2, "mean_absolute_difference_in_changes_between_members_as_percent_of_their_mean_size": 38.5}}}, {"quantity": "1000 over the mean static permittivity", "methods_and_checks": ["DFT in VASP at 0 K, in small ordered cells, from structures that the learned potential PET-MAD proposed. Each functional has its own relaxations. A ferroelectric cell's permittivity is that of one frozen domain. So a dopant or strain that makes it more polar can lower it here, and yet raise it at room temperature, by bringing the Curie point nearer. No such permittivity has a check against measurements. Of the checks against measurements that bear on such cells, r²SCAN+rVV10 passed 2 and missed 1, as the members' records say."], "members": [{"member": "−2%", "r²SCAN+rVV10": 43.6, "PBEsol": 42.5, "LDA": 44.8}, {"member": "0%", "note": "Its own record lists a doubt.", "r²SCAN+rVV10": 38.2, "PBEsol": 37.2, "LDA": 39.3}, {"member": "+2%", "r²SCAN+rVV10": 34.6, "PBEsol": 33.8, "LDA": 36.0}], "agreement": {"margin": 0.5, "all methods": {"on_each_member's_sign": {"agree": 3, "disagree": 0}, "on_each_pair's_order": {"agree": 3, "disagree": 0}}, "PBEsol against r²SCAN+rVV10": {"on_each_member's_sign": {"agree": 3, "disagree": 0}, "on_each_pair's_order": {"agree": 3, "disagree": 0}, "mean_difference": -0.967, "mean_absolute_difference_as_percent_of_the_mean_size": 2.5, "mean_absolute_difference_in_changes_between_members_as_percent_of_their_mean_size": 3.3}, "LDA against r²SCAN+rVV10": {"on_each_member's_sign": {"agree": 3, "disagree": 0}, "on_each_pair's_order": {"agree": 3, "disagree": 0}, "mean_difference": 1.23, "mean_absolute_difference_as_percent_of_the_mean_size": 3.2, "mean_absolute_difference_in_changes_between_members_as_percent_of_their_mean_size": 3.3}}}, {"quantity": "the permittivity between fields of ±1 MV/cm normal to the film", "methods_and_checks": ["DFT in VASP at 0 K, in small ordered cells, from structures that the learned potential PET-MAD proposed. Each functional has its own relaxations. For such cells it has no check against measurements."], "members": [{"member": "−2%", "r²SCAN+rVV10": 24.5, "PBEsol": 24.2, "LDA": 23.3}, {"member": "0%", "note": "Its own record lists a doubt.", "r²SCAN+rVV10": 27.0, "PBEsol": 28.7, "LDA": 26.7}, {"member": "+2%", "r²SCAN+rVV10": 26.0, "PBEsol": 27.5, "LDA": 25.6}], "agreement": {"margin": 0.8, "all methods": {"on_each_member's_sign": {"agree": 3, "disagree": 0}, "on_each_pair's_order": {"agree": 3, "disagree": 0}}, "PBEsol against r²SCAN+rVV10": {"on_each_member's_sign": {"agree": 3, "disagree": 0}, "on_each_pair's_order": {"agree": 3, "disagree": 0}, "mean_difference": 0.967, "mean_absolute_difference_as_percent_of_the_mean_size": 4.5, "mean_absolute_difference_in_changes_between_members_as_percent_of_their_mean_size": 80.0}, "LDA against r²SCAN+rVV10": {"on_each_member's_sign": {"agree": 3, "disagree": 0}, "on_each_pair's_order": {"agree": 3, "disagree": 0}, "mean_difference": -0.633, "mean_absolute_difference_as_percent_of_the_mean_size": 2.5, "mean_absolute_difference_in_changes_between_members_as_percent_of_their_mean_size": 36.0}}}, {"quantity": "the gap, in eV", "methods_and_checks": ["DFT in VASP at 0 K, in small ordered cells, from structures that the learned potential PET-MAD proposed. Each functional has its own relaxations, but for the hybrids and any G₀W₀, which are on the r²SCAN+rVV10 structures. Of the checks against measurements that bear on such cells, HSE06 passed 1 and missed none, as the members' records say."], "members": [{"member": "−2%", "r²SCAN+rVV10": 4.05, "PBEsol": 3.58, "LDA": 3.55, "HSE06": 5.02, "dielectric-dependent hybrid": 5.4}, {"member": "0%", "note": "Its own record lists a doubt.", "r²SCAN+rVV10": 4.32, "PBEsol": 3.89, "LDA": 3.85, "HSE06": 5.3, "dielectric-dependent hybrid": 5.68}, {"member": "+2%", "r²SCAN+rVV10": 4.12, "PBEsol": 3.7, "LDA": 3.65, "HSE06": 5.1, "dielectric-dependent hybrid": 5.49}], "agreement": {"margin": 0.02, "all methods": {"on_each_member's_sign": {"agree": 3, "disagree": 0}, "on_each_pair's_order": {"agree": 3, "disagree": 0}}, "PBEsol against r²SCAN+rVV10": {"on_each_member's_sign": {"agree": 3, "disagree": 0}, "on_each_pair's_order": {"agree": 3, "disagree": 0}, "mean_difference": -0.44, "mean_absolute_difference_as_percent_of_the_mean_size": 10.6, "mean_absolute_difference_in_changes_between_members_as_percent_of_their_mean_size": 18.5}, "LDA against r²SCAN+rVV10": {"on_each_member's_sign": {"agree": 3, "disagree": 0}, "on_each_pair's_order": {"agree": 3, "disagree": 0}, "mean_difference": -0.48, "mean_absolute_difference_as_percent_of_the_mean_size": 11.5, "mean_absolute_difference_in_changes_between_members_as_percent_of_their_mean_size": 11.1}, "HSE06 against r²SCAN+rVV10": {"on_each_member's_sign": {"agree": 3, "disagree": 0}, "on_each_pair's_order": {"agree": 3, "disagree": 0}, "mean_difference": 0.977, "mean_absolute_difference_as_percent_of_the_mean_size": 23.5, "mean_absolute_difference_in_changes_between_members_as_percent_of_their_mean_size": 3.7}, "dielectric-dependent hybrid against r²SCAN+rVV10": {"on_each_member's_sign": {"agree": 3, "disagree": 0}, "on_each_pair's_order": {"agree": 3, "disagree": 0}, "mean_difference": 1.36, "mean_absolute_difference_as_percent_of_the_mean_size": 32.7, "mean_absolute_difference_in_changes_between_members_as_percent_of_their_mean_size": 7.4}}}]}